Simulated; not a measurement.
{"material": "amorphous Si₈₂Al₁₈ oxynitride with 74% N", "family": "silicate glasses and oxynitrides", "design": {"base": "Si", "second": "Al", "second_percent": 18, "third": null, "third_percent": 0, "fourth": null, "fourth_percent": 0, "nitrogen": 74}, "nominal_atomic_percent": {"Al": 7.52, "N": 43.09, "O": 15.14, "Si": 34.25}, "method": "The learned potential PET-MAD-S 1.6 cooled 6 melts of about 101 atoms (starting temperature 3800 to 4200 K) at 84 to 93 K/ps, with its pressure corrected to DFT's, to 45% of their starting temperature, and then to 300 K in a few ps. r²SCAN+rVV10 then relaxed each glass's atoms and volume at 0 K. Springs kept the hot anions from pairing. So fast a quench leaves more disorder than a real glass has, and the composition may really crystallise or unmix. VASP then calculated the cells in r²SCAN+rVV10 at one k-point, without spin. A cell counts as relaxed if no force is over 0.15 eV/Å. A learned potential proposes how the ions follow a strain or a field, and directions in which it slides are pinned. That can leave one cell's modulus a fifth too high. The moduli are Voigt's averages, an upper bound. Neighbours are counted within 1.32 times the cation's usual distance to its three nearest anions, and their means are over the cations. The mean bond length averages each kind of bond's median. The formation energy is from the elements' crystals and molecules, whose runs had their own cutoff and k-meshes, with no correction. The electrons' responses are plain r²SCAN's. The spectrum is of independent electrons on a finer mesh, with the empty bands raised by HSE06's shift. Tauc's line is fitted where α is 30,000 to 200,000 per cm, and no gap is given where it ends well below the cells' lowest transitions. The index is at 633 nm, from ε∞ in a finite field, with that spectrum's dispersion.", "check_against_measurements": {"summary": "Against measurements on dense films and bulk glasses of oxides and oxynitrides, this method's mean error, and its root-mean-square error in a change, were: density 1% low and 5% (45 cases); Young's modulus 18% low and 21% (29 cases); index 1% high and 3% (34 cases); dielectric constant κ 3% low and 37% (76 cases); Tauc gap 13% low and 23% (31 cases, and 1 with no value). Over amorphous materials of all sorts, they were 1% high and 2% for 50 bond lengths, and 1% high and 13% for 53 coordination numbers. No formation energy or thermal conductivity was compared.", "properties": {"density": {"bar": "met", "least_change_taken_as_resolved": "12%"}, "Young's modulus": {"bar": "missed, with an error in a change of 21% (23% among films), against a bar of 11% and 64% for predicting no change", "least_change_taken_as_resolved": "26%"}, "refractive index": {"bar": "missed, with an error in a change of 4.1% among films, against a bar of 3.5% and 19% for predicting no change", "least_change_taken_as_resolved": "7%"}, "dielectric constant κ": {"bar": "missed, with an error in a change of 37% (45% among films), against a bar of 15% and 90% for predicting no change", "least_change_taken_as_resolved": "45%"}, "Tauc gap": {"bar": "missed, with an error in a change of 23%, against a bar of 9% and 39% for predicting no change", "least_change_taken_as_resolved": "26%"}, "mean bond length": {"bar": "missed, with an error in a change of 2.7% among films, against a bar of 2% and 22% for predicting no change", "least_change_taken_as_resolved": "4%"}, "mean coordination number": {"bar": "missed, with an error in a change of 13% (15% among films), against a bar of 10% and 69% for predicting no change", "least_change_taken_as_resolved": "17%"}}}, "density_g_per_cm3": {"mean": 2.942, "standard_error": 0.025, "cells": 6}, "youngs_modulus_gpa": {"mean": 204.988, "standard_error": 4.489, "cells": 6}, "refractive_index": {"mean": 1.912, "standard_error": 0.002, "cells": 4}, "static_dielectric_constant": {"mean": 7.688, "standard_error": 0.122, "cells": 4}, "tauc_gap_ev": {"mean": 4.934, "standard_error": 0.082, "cells": 4}, "mean_coordination": {"mean": 4.028, "standard_error": 0.011, "cells": 6}, "mean_bond_length_angstrom": {"mean": 1.747, "standard_error": 0.002, "cells": 6}, "formation_energy_ev_per_atom": {"mean": -1.558, "standard_error": 0.007, "cells": 6}, "reuss_lower_bound_on_youngs_modulus_gpa": 197.586, "neighbours": {"Al": {"N": {"number": 3.174, "median_distance_angstrom": 1.891}, "O": {"number": 1.022, "median_distance_angstrom": 1.861}}, "N": {"Al": {"number": 0.557, "median_distance_angstrom": 1.891}, "Si": {"number": 2.557, "median_distance_angstrom": 1.734}}, "O": {"Al": {"number": 0.511, "median_distance_angstrom": 1.861}, "Si": {"number": 1.739, "median_distance_angstrom": 1.638}}, "Si": {"N": {"number": 3.221, "median_distance_angstrom": 1.734}, "O": {"number": 0.769, "median_distance_angstrom": 1.638}}}, "spectrum": {"note": "Near and below the gap it includes the defect states that so fast a quench leaves.", "photon_energy_ev": [3.9, 4.4, 4.9, 5.4, 5.9, 6.4, 6.9, 7.4, 7.9], "epsilon_2": [0.0, 0.003, 0.04, 0.142, 0.357, 0.743, 1.231, 1.751, 2.28]}, "notes_on_the_results": {"remarks": ["HSE06's highest filled and lowest empty levels at Γ, which may be a defect's, lie 4.57, 4.69, 4.71, 4.45 eV apart in the cells. It puts the six levels on each side of the gap 0.92 eV further apart, on average, than r²SCAN does.", "Tauc's line is fitted to the cells' mean r²SCAN spectrum of independent electrons, raised by that much, where α is 30,000 to 200,000 cm⁻¹. α first reaches 10,000 cm⁻¹ at 5.20 eV and 100,000 cm⁻¹ at 6.40 eV.", "The cells' own indices are 1.914, 1.909, 1.917, 1.909, and those cells' mean density is 2.953 g/cm³."]}, "run_times": ["melt and quench on the learned potential PET-MAD-S 1.6 (with VASP's single points, to correct its pressure), 6 runs (98 to 103 atoms): 6,496 to 8,122 s each on 4 vCPUs (AMD EPYC).", "r²SCAN+rVV10 relaxation in VASP, 6 runs (98 to 103 atoms): 198 to 329 s each on 16 vCPUs (AMD EPYC, Intel Xeon).", "r²SCAN response to a field in VASP, 4 runs (98 to 103 atoms): 433 to 1,147 s each on 16 vCPUs (AMD EPYC, Intel Xeon).", "r²SCAN+rVV10 force constants in VASP, 4 runs (98 to 103 atoms): 408 to 1,226 s each on 16 vCPUs (AMD EPYC).", "r²SCAN+rVV10 elastic constants in VASP, 6 runs (98 to 103 atoms): 571 to 1,103 s each on 16 vCPUs (AMD EPYC, Intel Xeon).", "HSE06 levels in VASP, 4 runs (98 to 103 atoms): 82 to 128 s each on 16 vCPUs (AMD EPYC, Intel Xeon).", "r²SCAN optical spectrum in VASP, 4 runs (98 to 103 atoms): 306 to 576 s each on 16 vCPUs (AMD EPYC, Intel Xeon)."]}